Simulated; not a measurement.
{"formula": "C6H15SSb", "space_group": "P31c", "property": "spin–orbit splittings at the band edges", "method": {"name": "r²SCAN with spin–orbit coupling", "program": "dft", "known_error": "In our tests on 11 semiconductors with no atom heavier than tellurium, r²SCAN's split-off energies were typically 5% under the measured ones (in Carrier and Wei, arXiv:cond-mat/0403409), while its gaps are usually too narrow, and its spin splittings have had only one test against measurement (Sakano et al., arXiv:1205.3005)."}, "notes": ["The bands, and so the gap, were made self-consistent with spin–orbit coupling, with no atom moved.", "Coordinates of k are in the reciprocal axes of the conventional cell.", "The remaining notes are on the crystal's structure and ground state.", "In a crystal of molecules, the gap in r²SCAN+rVV10 was typically 35 to 45% narrower than by G₀W₀ in our tests."], "structure": {"cell": {"a": 9.147, "c": 6.18}, "sites": [["C", "6c", 0.1257, 0.2844, 0], ["C", "6c", 0.1502, 0.7252, 0.1199], ["Sb", "2b", "1/3", "2/3", -0.0043], ["H", "6c", 0.0111, 0.2924, 0.0208], ["H", "6c", 0.0271, 0.6103, 0.1032], ["H", "6c", 0.0618, 0.9002, 0.0607], ["H", "6c", 0.1377, 0.8487, 0.827], ["H", "6c", 0.1787, 0.7496, 0.2922], ["S", "2b", "1/3", "2/3", 0.6259]], "relaxed_in": "r²SCAN+rVV10", "starting_structure": "a measured one from the Crystallography Open Database"}, "values": {"r²SCAN_gap_without_the_coupling_eV": 4.1, "r²SCAN_gap_with_the_coupling_eV": 4.1, "valence_top_at": "near k = (0.33, 0.33, 0.17)", "conduction_bottom_at": "Γ", "valence_spin_splitting_meV": 0, "conduction_spin_splitting_meV": 0, "conduction_spin_splitting_coefficient_α_eV_Å": "under 0.05"}, "ground_state": {"method": "r²SCAN+rVV10", "program": "dft", "energy_above_hull_meV_per_atom": 109, "magnetic_order": "none"}, "notes_on_the_results": {"notes": ["Without the coupling, neither edge is a threefold level that lies clear of the other bands, so no split-off energy is given.", "Spins at the valence edge: the band's two branches lie within 1 meV of each other. The edge is a valley away from the k-points at which time reversal makes them meet, so it has no linear coefficient.", "Spins at the conduction edge: the band's two branches lie within 1 meV of each other. Near Γ they have no splitting that is linear in k, or one with a coefficient under 0.05 eV Å."]}, "run_times": {"this_property": ["r²SCAN single point (46 atoms, 24 k-points): 15 s on 4 vCPUs (AMD EPYC).", "r²SCAN single point (46 atoms, 96 k-points): 9 s on 16 vCPUs (AMD EPYC).", "r²SCAN single point with band energies, 2 runs (46 atoms, 24 k-points): 13 s (bands at 44 k-points) and 13 s (bands at 22 k-points) on 16 vCPUs (AMD EPYC).", "r²SCAN+SOC single point with band energies (46 atoms, 24 k-points, with a search for the band edges over many further k-points): 1.8 min on 16 vCPUs (Intel Xeon).", "Together these used 39 vCPU-minutes."]}}